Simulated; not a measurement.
{"formula": "La3CoGe2", "space_group": "Pnma", "property": "magnetic ground state among collinear orders", "method": {"name": "r²SCAN", "program": "dft", "known_error": "On metals of V to Ni other than oxides and halides in our tests, it told rightly whether a magnet has a net moment or is an antiferromagnet in 82 of 96, made strong magnets' net moments 14% too large on average, and gave moments to 13 of 22 that have no magnetic order. Its competing phases and elements may have used any of our builds. Put on one zero, their energies agreed within 0.13 meV per atom in nine of ten, but about one magnetic run in fifty ended in another state."}, "notes": ["The moments are spins alone, and a site's is that within a sphere whose radius is about 0.4 of its atom's shortest bond.", "A label such as La1 counts that element's sites, in the structure's order.", "Moments that are too large can reverse the polarisation's sign, as they do in iron.", "r²SCAN puts the magnetic metals Cr, Fe and Co too low in energy beside many of their compounds, so one that has been made can seem unstable, most of all where that element is among its competing phases.", "In our tests r²SCAN made most magnetic metals' net moments too large, a few by over half. A weak moment can be several times too large, and even a large one may not be real."], "caution": "Some of these results are doubtful; see the notes after them.", "values": {"magnetic_order": "ferrimagnetic", "kind_of_order_is_decided_in_this_method": false, "net_moment_μB_per_formula_unit": 0.08, "magnetisation_T": 0.006, "site_moments_μB": {"La1": -0.1, "La2": -0.16, "La3": -0.15, "Co": 1.29}, "spin_polarisation_at_fermi_level_percent": -68, "list_of_orders": [{"order": "parallel spins on Co", "energy_meV_per_magnetic_atom": 0}, {"order": "spins opposed in none of the Co–Co pairs at 4.36 Å, none at 4.97 Å and half at 6.74 Å", "energy_meV_per_magnetic_atom": 2.9}, {"order": "spins opposed in none of the Co–Co pairs at 4.36 Å, none at 4.97 Å and all at 6.74 Å", "energy_meV_per_magnetic_atom": 6.6}, {"order": "spins opposed in none of the Co–Co pairs at 4.36 Å, half at 4.97 Å and half at 6.74 Å", "energy_meV_per_magnetic_atom": 8.4}, {"order": "spins opposed in all of the Co–Co pairs at 4.36 Å, half at 4.97 Å and none at 6.74 Å", "energy_meV_per_magnetic_atom": 43}]}, "structure": {"cell": {"a": 12.225, "b": 4.359, "c": 11.809}, "sites": [["La", "4c", 0.0569, 0.25, 0.1304], ["La", "4c", 0.2224, 0.25, 0.7995], ["La", "4c", 0.3809, 0.25, 0.057], ["Co", "4c", 0.133, 0.25, 0.37], ["Ge", "4c", 0.3027, 0.25, 0.4927], ["Ge", "4c", 0.4751, 0.25, 0.8162]], "relaxed_in": "r²SCAN", "starting_structure": "a calculated one from the Alexandria database"}, "ground_state": {"method": "r²SCAN", "program": "dft", "energy_above_hull_meV_per_atom": 62}, "notes_on_the_results": {"notes": ["By their coarse meshes of k-points, the list's energies can be several meV off.", "The polarisation is averaged over about 0.1 eV, and is negative since it favours the minority spin.", "The magnetic order is undecided, since the lowest states are too close to rank with confidence. The values are for one of them. The sites' moments are largely cancelled by an opposed spin that is spread over the other atoms and between them.", "This is the lowest state found from 12 collinear starts. The list's distances and energies, per Co, are from rougher runs with fewer k-points, on the structure relaxed from parallel spins. With the full k-points, and relaxed only where that promised a gain, the best other state whose large spins aren't parallel lies 3.5 meV per Co higher. The list leaves out further states, from +12.4 up."]}}